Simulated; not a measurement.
{"formula": "CaAu12In6", "space_group": "R-3", "property": "relaxed structure and formation energy", "method": {"name": "r²SCAN", "program": "dft", "known_error": "On alloys and other crystals with few anions or none in our tests, it missed measured formation enthalpies by 0.05 eV per atom and volumes by 1.5% on average. Its competing phases and elements may have used any of our builds. Put on one zero, their energies agreed within 0.13 meV per atom in nine of ten, but about one magnetic run in fifty ended in another state."}, "notes": ["A learned potential took the relaxation's first steps, and DFT finished it. No distortion of lower symmetry was looked for, except any that an order of spins or orbitals brings, so the crystal may be unstable against one.", "The values with spin–orbit coupling rest on a further run, with no atom moved. All the others leave it out.", "The hull is built from a list of measured and predicted phases of these elements, in the same method. Most of those were relaxed by a learned potential and then loosely by DFT, which in a few left the potential's cell as it was.", "In our tests the cohesive energies of 22 transition metals missed by 0.4 eV per atom on average, and a compound carries its elements' errors in proportion.", "The states at the Fermi level are averaged over about 0.1 eV.", "A label such as Au1 counts that element's sites, in the structure's order.", "The formation energy is relative to fcc Ca, fcc Au and tetragonal In.", "Our list of phases has no other structure of this formula, so none was compared."], "structure": {"cell": {"a": 12.588, "c": 8.496}, "sites": [["Ca", "3a", 0, 0, 0], ["Au", "18f", 0.0074, 0.1438, 0.3651], ["Au", "18f", 0.0675, 0.4882, 0.7229], ["In", "18f", -0.0049, 0.7535, 0.2666]], "relaxed_in": "r²SCAN", "before_relaxation": {"source": "a calculated one from the Alexandria database", "space_group": "R-3", "cell": {"a": 12.885, "c": 8.272}, "sites": [["Ca", "3a", 0, 0, 0], ["Au", "18f", 0.0022, 0.1379, 0.3585], ["Au", "18f", 0.0657, 0.4883, 0.7221], ["In", "18f", 0.0011, 0.7532, 0.2825]]}}, "values": {"formation_energy_eV_per_atom": -0.262, "energy_above_hull_meV_per_atom": 58, "cohesive_energy_eV_per_atom": 3.29, "band_gap_eV": 0.0, "states_at_fermi_level_per_eV_per_atom": 0.31, "unenhanced_sommerfeld_coefficient_mJ_per_K2_per_mol_of_atoms": 0.74, "density_g_per_cm3": 13.22, "volume_Å3_per_atom": 20.45, "magnetic_order": "none", "formation_energy_with_spin_orbit_eV_per_atom": -0.261, "band_gap_with_spin_orbit_eV": 0.0, "states_at_fermi_level_with_spin_orbit_per_eV_per_atom": 0.32, "dimensions_of_bonding": 3, "is_polar": false, "nearest_neighbours_Å": {"Au–In": 2.74, "Ca–Au": 2.99}, "neighbours": {"Ca": "12 Au (6 at 2.99 and 6 at 3.57 Å)", "Au1": "4 In at 2.75 to 3.39 Å, 6 Au at 2.89 to 3.06 Å and 1 Ca at 3.57 Å", "Au2": "5 In (4 at 2.74 to 2.90 and 1 at 3.54 Å), 4 Au (1 at 2.91, 1 at 2.95 and 2 at 3.11 Å) and 1 Ca at 2.99 Å", "In": "9 Au at 2.74 to 3.54 Å and 2 In at 3.44 Å"}, "shortest_distances_of_other_pairs_Å": {"Ca–In": 3.82}, "lowest_mixture_of_other_formulas": [{"formula": "AuIn", "space_group": "Cmcm", "share_of_atoms": 0.632, "formation_energy_eV_per_atom": -0.28, "structure_is_from": "our own calculations"}, {"formula": "CaAu6", "space_group": "C2/c", "share_of_atoms": 0.368, "formation_energy_eV_per_atom": -0.388, "structure_is_from": "OQMD"}], "energy_above_that_mixture_meV_per_atom": 58}, "notes_on_the_results": {"notes": ["No lower state came from starting with parallel spins."]}, "run_times": {"relaxation_and_ground_state": ["The learned potential PET-MAD, first guess at the structure, which DFT may not use (19 atoms): 15 s on 4 vCPUs (Intel Xeon).", "r²SCAN single point (19 atoms, 3×3×3 k-mesh, spin-polarised): 66 s on 4 vCPUs (Intel Xeon).", "r²SCAN single point, 4 runs (19 atoms): from 9 s (5×5×5 k-mesh, light settings) to 23 s (224 k-points) on 16 vCPUs (Intel Xeon), summing to 66 s.", "r²SCAN relaxation (19 atoms, 5×5×5 k-mesh, 5 steps): 31 s on 16 vCPUs (Intel Xeon).", "r²SCAN single point with band energies (19 atoms, 5×5×5 k-mesh, bands at 112 k-points): 48 s on 16 vCPUs (Intel Xeon).", "r²SCAN single point with density of states (19 atoms, 4×4×4 k-mesh, 8×8×8 k-mesh for the density of states): 27 s on 16 vCPUs (Intel Xeon).", "r²SCAN+SOC single point with density of states (19 atoms, 4×4×4 k-mesh, 8×8×8 k-mesh for the density of states): 93 s on 16 vCPUs (Intel Xeon).", "Together these used 76 vCPU-minutes."]}}